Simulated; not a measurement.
{"material": "amorphous SiO₂/largely crystalline HfO₂ with an oxide layer of 75% Ra and 25% Ta", "family": "dipole layers between amorphous silica and largely crystalline hafnia", "design": {"dopant": "Ra", "codopant": "Ta", "share": 25}, "added_cations_1e14_per_cm2": {"Ra": 5.44, "Ta": 1.81}, "method": "Learned potentials made this structure. NEP89 quenched the two films, and PET-MAD relaxed them, and then, with every mass set to 25 u, melted the middle of the stack at 5000 K, held it at 3200 K for 4.5 ps, cooled it to 1400 K in 9 ps and then to 100 K, and relaxed it. r²SCAN at 500 eV (PAW, Γ point, dipole correction) then relaxed it for up to 12 steps, towards 0.12 eV/Å. Atoms tagged 0 stayed where the potentials put them, and those tagged 2 moved as one body. The undoped stacks' and crystalline oxides' values were calculated beforehand in the DFT code, with the same PAW files. A threshold shift is the vacuum step of a blank, which is the same stack with a layer of HfO₂, less this stack's.", "check_against_measurements": "This method missed its check: for six elements, differences between mean shifts were 0.32 V off, where 0.25 was allowed and predicting no change gives 0.44. That supports a large change's direction, and not its size. The other quantities are unchecked. No measured shift was compared for Ra.", "limits": "There is no silicon channel, gate metal or fixed charge, and the layer was put at the interface by hand. The potentials have no explicit long-range electrostatics. PET-MAD's energies favour large dipoles more than r²SCAN's do, so it probably exaggerates differences between layers. The slab's free faces can set its gap. The melt's height is fixed by an assumed volume for each oxide, which the added thickness mostly repeats.", "note": "This is one small glass. Its step scatters from glass to glass by 0.6 to 1.2 V, depending on the layer, so only the mean of many is a prediction. A state's shares are as the DFT code divides it among the atoms, and another division would give other shares.", "zero_of_the_shifts": "The blank only adds HfO₂ to HfO₂, which should shift nothing, yet its vacuum step lies 0.26 ± 0.05 V from that of the stack with no layer, for an unknown cause. So the zero of these shifts is unsure by about that much, and those from the blank were mostly more negative than the measured ones.", "threshold_shift_of_all_cells_V": {"mean": -0.951, "standard_error": 0.089, "cells": 128, "mean_from_the_stack_with_no_layer": -0.686}, "r2SCAN": {"vacuum_step_hafnia_less_silica_eV": -1.647, "slab_gap_eV": 3.856, "highest_filled_state_shares": {"O": 0.91, "Si": 0.04, "Hf": 0.0, "Ta": 0.0, "Ra": 0.05}, "lowest_empty_state_shares": {"O": 0.38, "Si": 0.01, "Hf": 0.2, "Ta": 0.38, "Ra": 0.03}, "threshold_shift_V": 0.029, "largest_force_left_eV_per_angstrom": 0.119, "dopants": {"Ra": {"effective_coordination_number": 5.38, "oxygen_bond_angstrom": 2.76, "share_of_its_oxygens_on_Si": 0.39, "share_of_its_oxygens_on_Hf": 0.52}, "Ta": {"effective_coordination_number": 5.45, "oxygen_bond_angstrom": 1.971, "share_of_its_oxygens_on_Si": 0.25, "share_of_its_oxygens_on_Hf": 0.58}}, "Si_O_Si_bridges": 44, "oxygens_on_one_Si": 8, "O_O_bonds": 0}, "structure_from_the_learned_potentials": {"cell_angstrom": [10.5, 10.5, 30.0], "elements": "O O O O Si O Si O O O O O Si O O Si Si Si O Si Si O O O Si O Si O O Si O O O Si O O O O O Si Si O O Si O O O O O Si Si O O O O O O Si Si O Si O O O Si Si O O Si O O Si O O Hf Hf O O O O O O O O O Hf Hf O Hf O Hf Hf Hf Hf O O Hf O Hf O O O O O O O O Hf Hf O Hf Hf Hf O O O Hf O O O O O O Hf O Hf O O O O O O Hf Hf O O O Hf O O O O Hf Hf O O O Ta O Ra O O Ra O O Ra O O Ra Ra Ra O Ta", "tags": "1011000011011110101110010000111011011111000100010111010000001110010100101121121211222112121112222122121112122222112222212112111112122121111222121111111111111111111", "positions_angstrom": [[5.358, 6.472, 9.972], [8.443, 6.073, 7.826], [3.057, 5.268, 10.734], [5.39, 4.06, 10.825], [9.724, 2.888, 8.307], [2.887, 0.908, 8.011], [4.263, 3.494, 6.979], [10.034, 6.24, 5.816], [0.78, 9.031, 10.195], [9.005, 1.851, 9.332], [4.219, 4.968, 6.312], [7.692, 5.122, 10.13], [2.662, 1.036, 9.674], [5.034, 7.238, 14.47], [2.189, 9.309, 12.414], [7.697, 0.242, 5.837], [10.418, 1.376, 11.429], [8.454, 5.959, 6.192], [7.056, 10.162, 9.852], [0.211, 3.831, 12.939], [2.731, 5.338, 12.363], [3.634, 6.554, 8.174], [2.22, 6.694, 6.01], [0.453, 9.16, 14.409], [1.938, 1.7, 6.925], [7.77, 4.581, 5.602], [6.352, 8.117, 6.096], [4.83, 7.526, 5.952], [6.446, 6.076, 12.277], [4.913, 2.827, 9.904], [8.838, 0.75, 11.386], [3.028, 2.708, 6.223], [8.921, 8.817, 8.98], [9.03, 5.616, 9.28], [8.655, 2.882, 7.119], [6.393, 2.047, 9.875], [0.516, 0.725, 12.816], [1.804, 4.032, 12.787], [1.122, 1.236, 10.288], [7.751, 1.136, 10.107], [7.491, 9.409, 8.48], [9.236, 10.458, 5.393], [0.541, 7.594, 7.91], [1.461, 10.134, 13.63], [6.641, 9.567, 5.364], [3.904, 3.24, 8.571], [10.012, 4.357, 8.942], [2.589, 0.202, 14.67], [6.643, 8.289, 7.679], [3.746, 6.432, 9.784], [6.266, 5.422, 10.788], [3.191, 10.089, 10.1], [7.672, 0.173, 7.471], [5.78, 0.393, 15.768], [0.144, 10.117, 7.678], [0.609, 8.67, 5.509], [5.844, 3.1, 6.808], [0.024, 8.908, 8.758], [0.727, 7.261, 6.31], [7.322, 1.73, 5.284], [2.311, 9.006, 10.841], [10.204, 2.952, 11.689], [3.064, 7.677, 10.502], [1.306, 0.767, 5.753], [0.179, 10.134, 6.048], [5.515, 5.96, 13.648], [0.671, 2.4, 7.726], [9.832, 6.628, 10.167], [3.73, 6.478, 6.576], [7.495, 7.1, 5.55], [3.716, 1.945, 10.545], [7.357, 3.101, 6.191], [9.04, 4.91, 16.232], [2.558, 0.15, 19.079], [7.383, 7.121, 24.287], [0.997, 3.582, 20.612], [2.173, 5.333, 20.576], [8.531, 1.872, 24.715], [3.588, 1.822, 17.299], [8.857, 3.623, 22.902], [7.401, 2.051, 20.422], [10.268, 8.837, 20.958], [3.281, 5.368, 24.713], [0.883, 3.619, 22.71], [0.844, 8.871, 24.668], [1.126, 0.046, 20.611], [9.018, 1.631, 19.241], [8.532, 8.87, 24.716], [6.269, 3.761, 20.521], [6.132, 3.624, 22.703], [3.704, 8.857, 19.256], [3.96, 0.205, 16.207], [1.121, 7.13, 20.544], [7.383, 3.622, 24.289], [3.287, 8.875, 24.712], [6.09, 8.873, 24.657], [4.723, 8.874, 23.182], [4.763, 3.548, 19.1], [9.974, 8.872, 23.193], [3.286, 1.872, 24.711], [7.745, 7.32, 19.358], [3.602, 3.622, 22.894], [8.695, 8.86, 17.059], [9.999, 3.608, 19.156], [2.351, 8.852, 20.839], [3.607, 7.122, 22.902], [7.289, 4.359, 18.8], [4.722, 1.874, 23.182], [7.386, 0.12, 24.289], [0.842, 1.873, 24.67], [9.974, 1.873, 23.194], [2.136, 3.62, 24.292], [6.255, 0.293, 20.584], [2.456, 7.263, 18.933], [8.855, 7.125, 22.897], [6.086, 5.373, 24.659], [2.136, 7.122, 24.293], [6.133, 7.12, 22.701], [0.885, 7.125, 22.708], [4.93, 5.379, 20.991], [3.606, 0.124, 22.895], [2.29, 1.836, 20.871], [5.012, 0.32, 19.034], [2.141, 0.121, 24.294], [2.295, 3.374, 19.008], [6.206, 6.96, 20.622], [10.257, 6.953, 18.983], [10.262, 1.793, 21.028], [4.908, 1.913, 21.012], [0.838, 5.376, 24.661], [4.97, 7.022, 18.979], [8.528, 5.374, 24.712], [4.72, 5.371, 23.184], [3.517, 5.392, 19.009], [6.09, 1.875, 24.656], [5.246, 8.874, 20.884], [10.222, 5.36, 21.075], [8.87, 5.421, 19.512], [7.882, 10.183, 19.643], [8.859, 0.122, 22.903], [0.885, 0.121, 22.713], [6.134, 0.121, 22.703], [9.204, 8.791, 18.913], [9.97, 5.375, 23.188], [4.161, 5.122, 13.213], [3.863, 8.97, 17.152], [8.568, 1.793, 17.381], [8.513, 4.358, 14.602], [6.696, 5.234, 14.608], [9.716, 7.65, 12.298], [7.524, 5.373, 21.047], [3.118, 5.236, 17.105], [1.172, 3.368, 16.673], [7.71, 2.736, 14.629], [1.896, 6.576, 12.92], [2.386, 7.236, 15.454], [9.631, 5.1, 13.082], [10.311, 3.185, 14.376], [6.156, 2.992, 16.737], [8.746, 0.333, 15.264], [6.458, 7.52, 16.698], [10.379, 0.086, 18.955], [3.581, 1.863, 19.398]]}, "structure_after_r2SCAN": {"cell_angstrom": [10.5, 10.5, 30.0], "elements": "O O O O Si O Si O O O O O Si O O Si Si Si O Si Si O O O Si O Si O O Si O O O Si O O O O O Si Si O O Si O O O O O Si Si O O O O O O Si Si O Si O O O Si Si O O Si O O Si O O Hf Hf O O O O O O O O O Hf Hf O Hf O Hf Hf Hf Hf O O Hf O Hf O O O O O O O O Hf Hf O Hf Hf Hf O O O Hf O O O O O O Hf O Hf O O O O O O Hf Hf O O O Hf O O O O Hf Hf O O O Ta O Ra O O Ra O O Ra O O Ra Ra Ra O Ta", "tags": "1011000011011110101110010000111011011111000100010111010000001110010100101121121211222112121112222122121112122222112222212112111112122121111222121111111111111111111", "positions_angstrom": [[5.336, 6.376, 9.92], [8.443, 6.073, 7.826], [2.921, 5.268, 10.618], [5.316, 4.006, 10.872], [9.724, 2.888, 8.307], [2.887, 0.908, 8.011], [4.263, 3.494, 6.979], [10.034, 6.24, 5.816], [0.776, 8.97, 10.194], [8.986, 1.836, 9.309], [4.219, 4.968, 6.312], [7.64, 5.011, 10.068], [2.61, 1.009, 9.672], [4.915, 7.4, 14.199], [2.123, 9.357, 12.423], [7.697, 0.242, 5.837], [10.344, 1.422, 11.372], [8.454, 5.959, 6.192], [7.01, 10.167, 9.826], [-0.036, 3.916, 12.823], [2.503, 5.409, 12.221], [3.634, 6.554, 8.174], [2.22, 6.694, 6.01], [0.239, 9.205, 14.298], [1.938, 1.7, 6.925], [7.77, 4.581, 5.602], [6.352, 8.117, 6.096], [4.83, 7.526, 5.952], [6.383, 6.019, 12.227], [4.866, 2.797, 9.909], [8.764, 0.768, 11.373], [3.028, 2.708, 6.223], [8.921, 8.842, 8.988], [8.99, 5.581, 9.282], [8.655, 2.882, 7.119], [6.356, 2.045, 9.845], [0.452, 0.826, 12.764], [1.568, 4.139, 12.725], [1.06, 1.233, 10.245], [7.715, 1.141, 10.085], [7.491, 9.409, 8.48], [9.236, 10.458, 5.393], [0.541, 7.594, 7.91], [1.29, 10.171, 13.581], [6.641, 9.567, 5.364], [3.904, 3.24, 8.571], [10.012, 4.357, 8.942], [2.372, 0.228, 14.663], [6.643, 8.289, 7.679], [3.723, 6.431, 9.774], [6.232, 5.338, 10.752], [3.119, 10.058, 10.082], [7.672, 0.173, 7.471], [5.461, 0.385, 15.652], [0.144, 10.117, 7.678], [0.609, 8.67, 5.509], [5.844, 3.1, 6.808], [0.024, 8.908, 8.758], [0.727, 7.261, 6.31], [7.322, 1.73, 5.284], [2.29, 8.964, 10.878], [10.077, 3.003, 11.548], [3.188, 7.702, 10.577], [1.306, 0.767, 5.753], [0.179, 10.134, 6.048], [5.326, 6.03, 13.512], [0.671, 2.4, 7.726], [9.751, 6.616, 10.156], [3.73, 6.478, 6.576], [7.495, 7.1, 5.55], [3.668, 1.916, 10.537], [7.357, 3.101, 6.191], [8.686, 4.831, 16.102], [2.19, 0.036, 18.904], [6.959, 7.022, 24.085], [0.572, 3.493, 20.406], [1.74, 5.248, 20.405], [8.107, 1.773, 24.513], [3.176, 1.805, 17.164], [8.433, 3.524, 22.7], [6.968, 1.965, 20.212], [9.844, 8.746, 20.787], [2.857, 5.269, 24.511], [0.459, 3.52, 22.507], [0.42, 8.772, 24.466], [0.722, -0.049, 20.408], [8.596, 1.525, 19.037], [8.108, 8.771, 24.513], [5.867, 3.678, 20.31], [5.708, 3.525, 22.501], [3.295, 8.713, 19.064], [3.683, 0.145, 16.194], [0.702, 7.035, 20.349], [6.96, 3.523, 24.087], [2.863, 8.776, 24.51], [5.667, 8.774, 24.454], [4.299, 8.775, 22.98], [4.374, 3.459, 18.918], [9.551, 8.773, 22.991], [2.862, 1.773, 24.509], [7.34, 7.248, 19.177], [3.178, 3.523, 22.692], [8.308, 8.77, 16.872], [9.591, 3.516, 18.973], [1.924, 8.748, 20.658], [3.183, 7.023, 22.7], [6.866, 4.304, 18.609], [4.298, 1.775, 22.98], [6.962, 0.021, 24.086], [0.418, 1.774, 24.468], [9.55, 1.774, 22.992], [1.712, 3.521, 24.09], [5.837, 0.208, 20.355], [2.042, 7.157, 18.747], [8.432, 7.026, 22.695], [5.662, 5.274, 24.457], [1.712, 7.023, 24.091], [5.709, 7.021, 22.499], [0.461, 7.026, 22.506], [4.518, 5.28, 20.817], [3.182, 0.025, 22.693], [1.855, 1.743, 20.662], [4.645, 0.283, 18.781], [1.717, 0.022, 24.092], [1.899, 3.326, 18.846], [5.801, 6.861, 20.416], [9.85, 6.873, 18.799], [9.834, 1.696, 20.846], [4.472, 1.801, 20.822], [0.415, 5.277, 24.458], [4.567, 6.889, 18.807], [8.105, 5.275, 24.51], [4.296, 5.272, 22.982], [3.1, 5.276, 18.812], [5.666, 1.776, 24.454], [4.827, 8.784, 20.675], [9.789, 5.275, 20.885], [8.463, 5.341, 19.304], [7.481, 10.104, 19.458], [8.435, 0.023, 22.701], [0.461, 0.022, 22.511], [5.71, 0.022, 22.5], [8.8, 8.711, 18.704], [9.546, 5.276, 22.986], [3.924, 5.258, 13.099], [3.568, 8.84, 17.018], [8.175, 1.725, 17.202], [8.199, 4.362, 14.435], [6.354, 5.258, 14.584], [9.499, 7.754, 12.246], [7.117, 5.28, 20.857], [2.8, 5.137, 16.915], [0.768, 3.243, 16.495], [7.401, 2.748, 14.398], [1.631, 6.667, 12.653], [2.218, 7.209, 15.201], [9.361, 5.155, 12.958], [10.012, 3.214, 14.215], [5.74, 3.04, 16.514], [8.249, 0.283, 15.046], [6.092, 7.431, 16.553], [9.989, -0.008, 18.764], [3.178, 1.794, 19.19]]}, "run_times": ["melt and quench of 2 cells with the learned potential PET-MAD, 64 runs (163 atoms): 2,093 to 5,482 s each on 4 vCPUs (AMD EPYC, Intel Xeon).", "r²SCAN relaxation, 128 runs (163 atoms): 359 to 2,235 s each on 16 vCPUs (AMD EPYC, Intel Xeon).", "HSE06 single point, 4 runs (163 atoms): 521 to 1,198 s each on 16 vCPUs (AMD EPYC, Intel Xeon)."]}